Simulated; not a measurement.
{"formula": "CaAg4Al8Si", "space_group": "P4mm", "property": "optical response and colour of a metal", "method": {"name": "r²SCAN", "program": "dft", "known_error": "In our tests on 21 metals, its reflectance near 633 nm missed the measured one by 4 percentage points in the median, but by 19 to 28 in copper, TiN and AuAl₂, and in an earlier test by 38 in VN."}, "notes": ["The spectrum is that of independent particles, without local fields or spin–orbit coupling. The free electrons' damping isn't calculated, but taken as 0.1 eV. The transitions between bands are smeared by 0.1 eV, and their lifetimes, which would smooth peaks and dips, are left out.", "A reflectance is a flat surface's at normal incidence, and the colour is that of its mirror reflection in daylight. They and ε are means over polarisations. The film is free-standing and has that mean ε, and the sunlight is AM1.5G. The sphere is far smaller than the wavelength, and a value for a range is a mean over photon energy. The dip is the lowest clear local minimum from 390 to 750 nm, and its place is only rough.", "r²SCAN puts the filled d bands of Ag too high, so any transitions from them begin too low, in a true metal by some tenths of an eV.", "The lowest plasmon is taken as the first energy at which ε₁ rises through zero with an ε₂ under 2, or under 5 if that zero is sharp. The strongest peak of energy loss can lie far higher. Over 8 eV ε₁ often grazes zero, so the plasmon can be many eV wide, and another zero could have counted. Its energy hasn't been tested against measurement."], "structure": {"cell": {"a": 4.251, "c": 14.594}, "sites": [["Ca", "1a", 0, 0, 0], ["Ag", "1a", 0, 0, 0.2857], ["Ag", "1a", 0, 0, 0.7015], ["Ag", "1b", 0.5, 0.5, 0.4939], ["Ag", "1b", 0.5, 0.5, 0.9133], ["Al", "2c", 0.5, 0, 0.1855], ["Al", "2c", 0.5, 0, 0.3893], ["Al", "2c", 0.5, 0, 0.5994], ["Al", "2c", 0.5, 0, 0.8067], ["Si", "1b", 0.5, 0.5, 0.0832]], "relaxed_in": "r²SCAN", "starting_structure": "a calculated one, made by putting other elements into a structure from the Materials Project or the Crystallography Open Database and relaxing it with the learned potential PET-OMat"}, "values": {"unscreened_plasma_energy_of_free_electrons_eV": 4.89, "least_unscreened_plasma_energy_over_polarisations_eV": 2.91, "polarisation_of_plasmon_and_onset": "across c", "lowest_plasmon_eV": 13.7, "interband_onset_eV": null, "reflectance_percent": {"450 nm": 63, "550 nm": 50, "633 nm": 43, "650 nm": 42}, "permittivity_at_633_nm": {"ε1": 6.1, "ε2": 14}, "dip_in_reflectance": {"wavelength_nm": 670, "reflectance_percent": 40}, "interband_ε2": {"0.5 eV": 93, "0.75 eV": 56, "1 eV": 33, "1.25 eV": 17, "1.5 eV": 12, "2 eV": 15, "3 eV": 21, "5 eV": 4.6}, "colour_CIELAB": {"L*": 76, "a*": 1, "b*": -12, "C*": 12}, "sunlight_absorbed_by_an_opaque_piece_percent": 37, "daylight_through_a_10_nm_film_percent": 23, "width_of_hyperbolic_range_eV": 0.0, "absorption_of_a_small_sphere_in_water_um2_per_um3": {"400 to 700 nm": 11, "700 to 1350 nm": 7.6}, "mean_interband_ε2_from_800_to_2500_nm": 38}, "ground_state": {"method": "r²SCAN", "program": "dft", "energy_above_hull_meV_per_atom": 21, "magnetic_order": "none"}, "notes_on_the_results": {"notes": ["The free electrons' plasma energy is 4.89 eV (5.6 across c and 2.9 along c). The plasmon is given for light polarised across c, where the crystal conducts best. That polarisation's ε₁ first rises through zero at 1.73 eV, but with an ε₂ of 9.7 that is too damped to count as a plasmon. The lowest zero that is sharp, or has little loss, is the plasmon at 13.70 eV.", "Up to 8 eV, the mean ε₂ of the transitions between bands has a local peak of 31 at 2.7 eV. For light polarised across c, the ε₂ of the transitions between bands is already over 1 at 0.3 eV, the lowest energy that is looked at, so no onset is given. A clear window, in which it stays under 1 just above the plasmon, is looked for only where the plasmon lies under 5 eV.", "At 633 nm, depending on the polarisation, it reflects 42% across c and 45% along c, a contrast of 3 points.", "Between 0.5 and 5 eV, a small sphere of it in water absorbs with its most prominent peak at 1.68 eV, where its cross-section for each volume is 17 μm² per μm³ and ε is −1.6 + 9.4i for the polarisation that absorbs most. By 5 eV that cross-section has risen further, to 94. The sphere's plasmon needs ε₁ near −3.5 and a small ε₂.", "From 0.3 eV, the lowest energy that is looked at, to 0.63 eV, ε₁ is negative for one polarisation and positive for another. But to count as hyperbolic it has to be larger in size than ε₂ in both, and no such range is 0.05 eV wide. Within that stretch it comes nearest at 0.39 eV, where ε is −191 + 181i across c and 34 + 119i along c."]}, "run_times": {"this_property": ["r²SCAN single point with independent-particle optics (14 atoms, 294 k-points, 141 bands, k·p interpolation between the k-points): 2.3 min on 4 vCPUs (AMD EPYC)."]}}